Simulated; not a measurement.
{"series": "The Ca adatom on Al2Ca (C15)", "what_changes": "the face", "about": "These values are gathered from the members' own records, and the series may have further members that aren't given here. A pair of members is compared in the methods that have both. The methods disagree on it if two put it in opposite orders, each by more than any stated margin, and it's otherwise too close to tell if one is within that margin. Signs are counted likewise. A percentage is null where the mean size is within the margin. Agreement between methods doesn't show that they're right.", "quantities": [{"quantity": "its migration barrier in the easiest direction, in eV", "methods_and_checks": ["Plane-wave DFT, on the structures of each member's meta-GGA, which began from a learned potential's search. PBEsol and RPBE are single points. A migration barrier is the highest saddle of the lowest route found on which the defect advances without end, over the lowest form that has the same atoms, which needn't lie on that route. The faces are bare and relaxed, and are ideal cuts unless a note says otherwise. A plane's energy here is the mean of an ideal cut's two sides, so a single face of another plane can be lower. This method missed its lab check. The main method differed from 11 measured barriers of a metal's own adatom, on faces of Al, Cu, Ir, Rh and W, by 22% on average (9 too high), and gave no value for 1 more. Our limit for passing is 20%. Vacancies, formation energies and compounds' faces are unchecked."], "members": [{"member": "(100)", "note": "Its cell has 64 sites. The search found other magnetic states, lower by up to 0.10 eV in r²SCAN. Their energies are used, but their structures weren't relaxed again. r²SCAN tends to overstate metals' magnetism. In r²SCAN the Ca vacancy on (100) forms for under 0.15 eV, so in equilibrium this face wouldn't stay as it was cut.", "r²SCAN": 0.55, "PBEsol": 0.44, "RPBE": 0.51}, {"member": "(111)", "note": "Its cell has 60 sites. Its face's top atoms have shifted, to a form that DFT puts under the ideal cut. In r²SCAN the Ca vacancy on (111) forms for under 0.15 eV, so in equilibrium this face wouldn't stay in this form.", "r²SCAN": 0.33, "PBEsol": 0.22, "RPBE": 0.25}, {"member": "(311)", "note": "Its cell has 87 sites. From the route's own lowest form its barrier is 0.71 eV in r²SCAN. In r²SCAN the Al adatom on (311) forms for under 0.15 eV, so in equilibrium this face wouldn't stay as it was cut.", "r²SCAN": 0.95, "PBEsol": 0.99, "RPBE": 0.87}], "agreement": {"margin": 0.05, "all methods": {"on_each_member's_sign": {"agree": 3, "disagree": 0}, "on_each_pair's_order": {"agree": 3, "disagree": 0}}, "PBEsol against r²SCAN": {"on_each_member's_sign": {"agree": 3, "disagree": 0}, "on_each_pair's_order": {"agree": 3, "disagree": 0}, "mean_difference": -0.06, "mean_absolute_difference_as_percent_of_the_mean_size": 14.2, "mean_absolute_difference_in_changes_between_members_as_percent_of_their_mean_size": 24.2}, "RPBE against r²SCAN": {"on_each_member's_sign": {"agree": 3, "disagree": 0}, "on_each_pair's_order": {"agree": 3, "disagree": 0}, "mean_difference": -0.0667, "mean_absolute_difference_as_percent_of_the_mean_size": 10.9, "mean_absolute_difference_in_changes_between_members_as_percent_of_their_mean_size": 6.5}}}, {"quantity": "its activation energy in the easiest direction, with its effective formation from the bulk at the exact composition, in eV", "methods_and_checks": ["Plane-wave DFT, on the structures of each member's meta-GGA, which began from a learned potential's search. PBEsol and RPBE are single points. A migration barrier is the highest saddle of the lowest route found on which the defect advances without end, over the lowest form that has the same atoms, which needn't lie on that route. The faces are bare and relaxed, and are ideal cuts unless a note says otherwise. A plane's energy here is the mean of an ideal cut's two sides, so a single face of another plane can be lower. This method missed its lab check. The main method differed from 11 measured barriers of a metal's own adatom, on faces of Al, Cu, Ir, Rh and W, by 22% on average (9 too high), and gave no value for 1 more. Our limit for passing is 20%. Vacancies, formation energies and compounds' faces are unchecked."], "members": [{"member": "(100)", "note": "Its cell has 64 sites. The search found other magnetic states, lower by up to 0.10 eV in r²SCAN. Their energies are used, but their structures weren't relaxed again. r²SCAN tends to overstate metals' magnetism. In r²SCAN the Ca vacancy on (100) forms for under 0.15 eV, so in equilibrium this face wouldn't stay as it was cut.", "r²SCAN": 1.31, "PBEsol": 1.04, "RPBE": 1.09}, {"member": "(111)", "note": "Its cell has 60 sites. Its face's top atoms have shifted, to a form that DFT puts under the ideal cut. In r²SCAN the Ca vacancy on (111) forms for under 0.15 eV, so in equilibrium this face wouldn't stay in this form.", "r²SCAN": 1.65, "PBEsol": 1.38, "RPBE": 1.34}, {"member": "(311)", "note": "Its cell has 87 sites. From the route's own lowest form its barrier is 0.71 eV in r²SCAN. In r²SCAN the Al adatom on (311) forms for under 0.15 eV, so in equilibrium this face wouldn't stay as it was cut.", "r²SCAN": 1.26, "RPBE": 1.07}], "agreement": {"margin": 0.05, "all methods": {"on_each_member's_sign": {"agree": 3, "disagree": 0}, "on_each_pair's_order": {"agree": 2, "disagree": 0, "too_close_to_tell": 1}}, "RPBE against r²SCAN": {"on_each_member's_sign": {"agree": 3, "disagree": 0}, "on_each_pair's_order": {"agree": 2, "disagree": 0, "too_close_to_tell": 1}, "mean_difference": -0.24, "mean_absolute_difference_as_percent_of_the_mean_size": 17.1, "mean_absolute_difference_in_changes_between_members_as_percent_of_their_mean_size": 30.8}, "PBEsol against r²SCAN": {"on_each_member's_sign": {"agree": 2, "disagree": 0}, "on_each_pair's_order": {"agree": 1, "disagree": 0}, "mean_difference": -0.27, "mean_absolute_difference_as_percent_of_the_mean_size": 18.2, "mean_absolute_difference_in_changes_between_members_as_percent_of_their_mean_size": 0.0}}}]}